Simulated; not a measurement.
{"formula": "EuZn5", "space_group": "P6/mmm", "property": "optical response and colour of a metal", "method": {"name": "r²SCAN", "program": "dft", "known_error": "In our tests on 21 metals, its reflectance near 633 nm missed the measured one by 4 percentage points in the median, but by 19 to 28 in copper, TiN and AuAl₂, and in an earlier test by 38 in VN."}, "notes": ["The spectrum is that of independent particles, without local fields or spin–orbit coupling. The free electrons' damping isn't calculated, but taken as 0.1 eV. The transitions between bands are smeared by 0.1 eV, and their lifetimes, which would smooth peaks and dips, are left out.", "A reflectance is a flat surface's at normal incidence, and the colour is that of its mirror reflection in daylight. They and ε are means over polarisations. The film is free-standing and has that mean ε, and the sunlight is AM1.5G. The sphere is far smaller than the wavelength, and a value for a range is a mean over photon energy.", "The lowest plasmon is taken as the first energy at which ε₁ rises through zero with an ε₂ under 2, or under 5 if that zero is sharp. The strongest peak of energy loss can lie far higher. Over 8 eV ε₁ often grazes zero, so the plasmon can be many eV wide, and another zero could have counted. Its energy hasn't been tested against measurement.", "The remaining notes are on the crystal's structure and ground state.", "r²SCAN puts Eu's filled 4f levels too high, which narrows the gap of a compound of divalent Eu or closes it, and its volume can be 5% too small.", "r²SCAN can choose the wrong magnetic order in a metal."], "caution": "Some of these results are doubtful; see the notes after them.", "values": {"unscreened_plasma_energy_of_free_electrons_eV": 4.59, "least_unscreened_plasma_energy_over_polarisations_eV": 4.42, "polarisation_of_plasmon_and_onset": "none, as they are those of the mean ε", "lowest_plasmon_eV": 12.03, "interband_onset_eV": null, "reflectance_percent": {"450 nm": 62, "550 nm": 57, "633 nm": 58, "650 nm": 58}, "permittivity_at_633_nm": {"ε1": -1.6, "ε2": 23}, "interband_ε2": {"0.5 eV": 113, "0.75 eV": 54, "1 eV": 24, "1.25 eV": 15, "1.5 eV": 19, "2 eV": 23, "3 eV": 17, "5 eV": 5.0}, "plasmonic_quality_−ε1/ε2_at_633_nm": 0.07, "colour_CIELAB": {"L*": 80, "a*": 3, "b*": -4, "C*": 5}, "sunlight_absorbed_by_an_opaque_piece_percent": 36, "daylight_through_a_10_nm_film_percent": 20, "width_of_hyperbolic_range_eV": 0.0, "absorption_of_a_small_sphere_in_water_um2_per_um3": {"400 to 700 nm": 12, "700 to 1350 nm": 6.0}, "mean_interband_ε2_from_800_to_2500_nm": 38}, "structure": {"cell": {"a": 5.373, "c": 4.198}, "sites": [["Eu", "1a", 0, 0, 0], ["Zn", "2c", "1/3", "2/3", 0], ["Zn", "3g", 0.5, 0, 0.5]], "relaxed_in": "r²SCAN", "starting_structure": "a measured one from the Crystallography Open Database"}, "ground_state": {"method": "r²SCAN", "program": "dft", "energy_above_hull_meV_per_atom": 0, "magnetic_order": "antiferromagnetic"}, "notes_on_the_results": {"notes": ["The free electrons' plasma energy is 4.59 eV (4.7 across c and 4.4 along c). The mean ε₁ first rises through zero at 1.64 eV, but with an ε₂ of 21 that is too damped to count as a plasmon. The lowest zero that is sharp, or has little loss, is the plasmon at 12.03 eV.", "Up to 8 eV, the mean ε₂ of the transitions between bands has a local peak of 23 at 1.9 eV. It is already over 1 at 0.3 eV, the lowest energy that is looked at, so no onset is given. A clear window, in which it stays under 1 just above the plasmon, is looked for only where the plasmon lies under 5 eV.", "At 633 nm, by axis, ε is 1.8 + 24i across c and −8.3 + 22i along c. Depending on the polarisation, it reflects 55% across c and 63% along c, a contrast of 8 points.", "The absorption of a small sphere of it in water has no strong, clear peak between 0.5 and 5 eV, but rises to 99 μm² per μm³ by 5 eV. The sphere's plasmon needs ε₁ near −3.5 and a small ε₂.", "From 1.43 eV to 2.19 eV, ε₁ is negative for one polarisation and positive for another. But to count as hyperbolic it has to be larger in size than ε₂ in both, and no such range is 0.05 eV wide. Within that stretch it comes nearest at 1.84 eV, where ε is 2.6 + 22i across c and −6.9 + 25i along c.", "These are the figures of the magnetic order that is given, and can change much with that order. The plasma energy and colour can be far off if the moments are false. Its magnetic order, with its orbitals, has less symmetry than the structure, and so adds to any difference between polarisations. Domains, or warmth, would average that part out. r²SCAN misplaces the f levels of Eu, so the transitions from or to them are unreliable.", "The remaining notes are on the crystal's structure and ground state.", "Its volume ends 5% smaller than in the measured structure from which it began, which is beyond the usual error.", "A non-collinear magnetic order, of which none was calculated, is likely to be lower.", "In its magnetic order, a distortion strains the crystal by up to 0.3%, which is averaged out in the structure that is given."]}, "run_times": {"this_property": ["r²SCAN single point with independent-particle optics (12 atoms, 600 k-points, 86 empty bands, spin-polarised): 43 min on 16 vCPUs (AMD EPYC)."]}}